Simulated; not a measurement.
{"formula": "Ba7Rh3", "space_group": "P6_3mc", "property": "a calculation that gave no result", "of": {"calculation": "the spins' linear response", "settings": {"transition": "Curie", "functional": "r2SCAN"}}, "method": {"name": "the spins' linear response, for the crystal as relaxed in r²SCAN", "program": "dft"}, "caution": "The crystal's structure or ground state is in some doubt; see the notes after the results.", "structure": {"cell": {"a": 10.991, "c": 7.247}, "sites": [["Ba", "2b", "1/3", "2/3", 0], ["Ba", "6c", 0.1245, 0.8755, 0.2193], ["Ba", "6c", 0.4604, 0.5396, 0.5737], ["Rh", "6c", 0.1908, 0.8092, 0.8238]], "relaxed_in": "r²SCAN", "starting_structure": "a calculated one from the Open Quantum Materials Database"}, "ground_state": {"method": "r²SCAN", "program": "dft", "energy_above_hull_meV_per_atom": 50, "magnetic_order": "ferromagnetic", "kind_of_order_is_decided_in_this_method": false}, "notes_on_the_results": {"notes": ["The calculation in r²SCAN gave no ordering temperature. The response couldn't be completed, as happens where a moment dies on the finer mesh or the state is unstable, so there are no values.", "The remaining notes are on the crystal's structure and ground state.", "The magnetic order is undecided, since a rougher run with opposed spins, which are slight within the atomic spheres, ended near or below parallel spins and wasn't followed up. DFT often gives a metal weak moments that the real one lacks, so this one's may not be real."]}, "run_times": {"this_calculation": ["r²SCAN single point (20 atoms, 36 k-points, spin-polarised, light settings): 1.7 min on 4 vCPUs (Intel Xeon).", "r²SCAN single point with exchange couplings, stopped by an error (20 atoms, 175 k-points, spin-polarised): 4.9 min on 32 vCPUs (Intel Xeon).", "Together these used 2.7 vCPU-hours."]}}